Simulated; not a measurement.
{"material": "amorphous Si₇₉Ca₂₁ oxynitride with 56% N", "family": "silicate glasses and oxynitrides", "design": {"base": "Si", "second": "Ca", "second_percent": 21, "third": null, "third_percent": 0, "fourth": null, "fourth_percent": 0, "nitrogen": 56}, "nominal_atomic_percent": {"Ca": 8.76, "N": 32.65, "O": 25.65, "Si": 32.94}, "method": "One cell of this glass, which learned potentials quenched from the melt and DFT then relaxed. One cell's values scatter about the glass's. Springs kept the hot anions from pairing. So fast a quench leaves more disorder than a real glass has, and the composition may really crystallise or unmix. VASP then calculated the cells in r²SCAN+rVV10 at one k-point, without spin. A cell counts as relaxed if no force is over 0.15 eV/Å. A learned potential proposes how the ions follow a strain or a field, and directions in which it slides are pinned. That can leave one cell's modulus a fifth too high. The moduli are Voigt's averages, an upper bound. Neighbours are counted within 1.32 times the cation's usual distance to its three nearest anions, and their means are over the cations. The mean bond length averages each kind of bond's median. The formation energy is from the elements' crystals and molecules, whose runs had their own cutoff and k-meshes, with no correction. The electrons' responses are plain r²SCAN's. The spectrum is of independent electrons on a finer mesh, with the empty bands raised by HSE06's shift. Tauc's line is fitted where α is 30,000 to 200,000 per cm, and no gap is given where it ends well below the cells' lowest transitions. The index is at 633 nm, from ε∞ in a finite field, with that spectrum's dispersion.", "check_against_measurements": {"summary": "Against measurements on dense films and bulk glasses of oxides and oxynitrides, this method's mean error, and its root-mean-square error in a change, were: density 1% low and 5% (45 cases); Young's modulus 18% low and 21% (29 cases); index 1% high and 3% (34 cases); dielectric constant κ 3% low and 37% (76 cases); Tauc gap 13% low and 23% (31 cases, and 1 with no value). Over amorphous materials of all sorts, they were 1% high and 2% for 50 bond lengths, and 1% high and 13% for 53 coordination numbers. No formation energy or thermal conductivity was compared.", "properties": {"density": {"bar": "met", "least_change_taken_as_resolved": "12%"}, "Young's modulus": {"bar": "missed, with an error in a change of 21% (23% among films), against a bar of 11% and 64% for predicting no change", "least_change_taken_as_resolved": "26%"}, "refractive index": {"bar": "missed, with an error in a change of 4.1% among films, against a bar of 3.5% and 19% for predicting no change", "least_change_taken_as_resolved": "7%"}, "dielectric constant κ": {"bar": "missed, with an error in a change of 37% (45% among films), against a bar of 15% and 90% for predicting no change", "least_change_taken_as_resolved": "57%"}, "Tauc gap": {"bar": "missed, with an error in a change of 23%, against a bar of 9% and 39% for predicting no change", "least_change_taken_as_resolved": "26%"}, "mean bond length": {"bar": "missed, with an error in a change of 2.7% among films, against a bar of 2% and 22% for predicting no change", "least_change_taken_as_resolved": "4%"}, "mean coordination number": {"bar": "missed, with an error in a change of 13% (15% among films), against a bar of 10% and 69% for predicting no change", "least_change_taken_as_resolved": "17%"}}}, "atoms_in_the_cell": {"Ca": 8, "N": 32, "O": 26, "Si": 33}, "density_g_per_cm3": 2.815, "youngs_modulus_gpa": 140.019, "mean_coordination": 4.317, "mean_bond_length_angstrom": 1.902, "formation_energy_ev_per_atom": -1.94, "bulk_modulus_gpa": 100.182, "shear_modulus_gpa": 55.254, "failures": [], "structure_from_the_learned_potential": {"cubic_cell_side_angstrom": 10.768, "positions_angstrom": {"Ca": [[5.41, 8.873, 9.044], [6.756, 5.349, 7.444], [1.971, 4.804, 2.495], [0.93, 0.647, 3.203], [10.743, 9.748, 6.537], [0.477, 5.257, 9.506], [0.156, 1.047, 10.158], [5.733, 0.232, 3.367]], "N": [[4.763, 2.017, 1.247], [4.292, 8.929, 4.887], [8.714, 1.627, 8.289], [3.961, 0.051, 10.08], [2.186, 0.142, 5.517], [7.704, 4.13, 9.353], [5.041, 4.773, 0.583], [8.876, 5.245, 0.844], [2.091, 7.483, 8.944], [8.998, 3.829, 2.915], [8.271, 6.881, 3.195], [2.536, 2.466, 3.104], [8.575, 6.222, 6.078], [5.97, 7.673, 7.102], [10.422, 3.446, 8.415], [4.371, 7.372, 10.497], [7.342, 8.599, 5.189], [9.363, 1.122, 3.242], [3.847, 9.859, 2.249], [9.714, 10.45, 0.903], [5.983, 4.188, 5.715], [10.274, 8.083, 4.775], [2.025, 7.798, 3.179], [2.01, 8.974, 0.416], [1.817, 6.296, 0.689], [2.217, 3.08, 5.811], [1.413, 10.23, 8.766], [7.463, 9.677, 2.517], [2.021, 0.869, 1.027], [7.013, 10.116, 7.829], [9.339, 2.856, 5.621], [3.587, 4.615, 4.426]], "O": [[9.468, 2.695, 0.112], [2.084, 8.336, 6.342], [10.464, 8.504, 9.86], [8.342, 8.023, 0.625], [9.145, 6.295, 8.931], [0.305, 1.287, 6.88], [7.14, 2.931, 1.209], [6.132, 7.219, 1.711], [6.774, 6.481, 10.028], [4.385, 2.808, 9.525], [5.45, 6.576, 4.465], [2.744, 5.74, 6.956], [3.054, 5.133, 9.476], [0.285, 6.689, 7.357], [6.401, 1.174, 9.633], [2.788, 1.506, 7.886], [7.115, 2.026, 4.332], [6.324, 1.812, 6.974], [2.613, 3.481, 0.62], [10.752, 5.931, 2.969], [4.672, 1.958, 4.843], [8.975, 8.437, 7.435], [3.847, 9.911, 7.516], [1.284, 5.775, 4.955], [5.714, 4.215, 3.027], [10.661, 8.065, 1.659]], "Si": [[3.812, 4.048, 10.379], [8.961, 3.057, 9.239], [7.142, 0.952, 8.127], [4.975, 1.481, 10.294], [1.468, 7.738, 1.474], [1.884, 1.535, 6.512], [9.175, 5.565, 2.574], [7.521, 8.022, 2.074], [5.559, 6.455, 0.385], [6.123, 2.555, 5.556], [5.282, 4.956, 4.436], [9.854, 2.435, 7.106], [3.142, 9.621, 6.05], [1.283, 8.833, 9.636], [9.748, 8.825, 0.527], [3.418, 8.775, 3.395], [8.764, 10.707, 2.252], [1.868, 7.061, 7.335], [9.416, 6.826, 7.36], [2.398, 4.813, 5.661], [8.643, 7.421, 4.829], [3.01, 10.288, 0.785], [5.69, 3.518, 1.579], [3.341, 2.864, 4.494], [8.642, 3.545, 1.252], [2.968, 0.063, 8.611], [2.934, 6.659, 10.201], [8.775, 2.484, 4.133], [2.991, 2.124, 1.546], [8.136, 5.573, 10.06], [0.594, 7.027, 4.112], [5.746, 7.865, 5.424], [7.369, 8.79, 6.948]]}}, "structure_relaxed_by_dft": {"cubic_cell_side_angstrom": 10.76, "positions_angstrom": {"Ca": [[5.413, 8.865, 9.04], [6.769, 5.343, 7.432], [1.987, 4.822, 2.502], [0.924, 0.664, 3.194], [10.754, 9.74, 6.525], [0.481, 5.254, 9.506], [0.146, 1.031, 10.153], [5.731, 0.182, 3.441]], "N": [[4.75, 2.019, 1.243], [4.289, 8.922, 4.889], [8.714, 1.625, 8.29], [3.958, 0.046, 10.077], [2.189, 0.142, 5.513], [7.704, 4.125, 9.353], [5.039, 4.763, 0.573], [8.865, 5.242, 0.845], [2.085, 7.476, 8.934], [8.986, 3.827, 2.918], [8.265, 6.881, 3.189], [2.527, 2.471, 3.099], [8.567, 6.23, 6.066], [5.97, 7.671, 7.099], [10.421, 3.445, 8.406], [4.368, 7.372, 10.482], [7.333, 8.608, 5.178], [9.346, 1.129, 3.232], [3.861, 9.842, 2.249], [9.703, 10.441, 0.904], [5.983, 4.195, 5.708], [10.268, 8.089, 4.77], [2.022, 7.775, 3.17], [2.005, 8.964, 0.419], [1.816, 6.284, 0.683], [2.202, 3.08, 5.802], [1.411, 10.222, 8.758], [7.445, 9.67, 2.506], [2.017, 0.863, 1.028], [7.003, 10.111, 7.824], [9.336, 2.86, 5.619], [3.588, 4.614, 4.426]], "O": [[9.476, 2.695, 0.12], [2.08, 8.334, 6.335], [10.455, 8.488, 9.854], [8.324, 8.019, 0.618], [9.135, 6.291, 8.919], [0.305, 1.281, 6.873], [7.136, 2.921, 1.205], [6.123, 7.2, 1.714], [6.767, 6.48, 10.019], [4.372, 2.797, 9.514], [5.44, 6.584, 4.452], [2.751, 5.74, 6.949], [3.055, 5.132, 9.455], [0.284, 6.682, 7.344], [6.403, 1.18, 9.633], [2.791, 1.504, 7.877], [7.111, 2.016, 4.343], [6.319, 1.812, 6.978], [2.602, 3.488, 0.619], [10.744, 5.92, 2.968], [4.669, 1.958, 4.848], [8.977, 8.444, 7.42], [3.847, 9.894, 7.515], [1.287, 5.774, 4.948], [5.719, 4.218, 3.021], [10.643, 8.051, 1.653]], "Si": [[3.806, 4.045, 10.363], [8.961, 3.056, 9.237], [7.14, 0.953, 8.13], [4.972, 1.476, 10.293], [1.458, 7.725, 1.469], [1.884, 1.537, 6.505], [9.165, 5.559, 2.575], [7.51, 8.011, 2.072], [5.548, 6.449, 0.381], [6.12, 2.56, 5.563], [5.279, 4.961, 4.427], [9.853, 2.429, 7.103], [3.146, 9.614, 6.045], [1.28, 8.827, 9.63], [9.732, 8.814, 0.525], [3.426, 8.743, 3.384], [8.748, 10.701, 2.248], [1.866, 7.056, 7.329], [9.409, 6.828, 7.354], [2.397, 4.809, 5.658], [8.637, 7.429, 4.818], [3.011, 10.273, 0.793], [5.685, 3.511, 1.577], [3.335, 2.862, 4.488], [8.633, 3.542, 1.257], [2.971, 0.062, 8.609], [2.932, 6.654, 10.188], [8.765, 2.487, 4.133], [2.978, 2.126, 1.54], [8.129, 5.573, 10.053], [0.596, 7.026, 4.104], [5.739, 7.866, 5.422], [7.365, 8.79, 6.94]]}}, "run_times": ["melt and quench on the learned potential PET-MAD-S 1.6 (with VASP's single points, to correct its pressure), 6 runs (98 to 103 atoms): 5,725 to 6,172 s each on 4 vCPUs (AMD EPYC).", "r²SCAN+rVV10 relaxation in VASP, 6 runs (98 to 103 atoms): 343 to 948 s each on 16 vCPUs (AMD EPYC, Intel Xeon).", "r²SCAN response to a field in VASP, 4 runs (98 to 103 atoms): 988 to 3,851 s each on 16 vCPUs (AMD EPYC, Intel Xeon).", "r²SCAN+rVV10 force constants in VASP, 4 runs (98 to 103 atoms): 360 to 636 s each on 16 vCPUs (AMD EPYC, Intel Xeon).", "r²SCAN+rVV10 elastic constants in VASP, 6 runs (98 to 103 atoms): 658 to 954 s each on 16 vCPUs (AMD EPYC, Intel Xeon).", "HSE06 levels in VASP, 4 runs (98 to 103 atoms): 145 to 216 s each on 16 vCPUs (AMD EPYC).", "r²SCAN optical spectrum in VASP, 4 runs (98 to 103 atoms): 536 to 866 s each on 16 vCPUs (AMD EPYC)."]}